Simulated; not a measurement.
{"step": "CH3NC(CH3)NCH* → CH3NC(CH3)N* + CH*", "face": "CsCl-type RuSi(110)", "about": "Part of a network of reactions for the thermal atomic layer deposition of RuSi on itself. The slab was cut from the crystal at rev-vdW-DF2's lattice (a = 2.931 Å), and is 6.3 Å thick, with its lowest 50% of atoms held and Ru and Si outermost. In rev-vdW-DF2 it had the lowest surface energy of 8 endings of 5 low-index faces that aren't polar, each in its smallest cell, at chemical potentials midway between those of the film's equilibria with its two neighbouring solids. In rev-vdW-DF2's tests of this slab with Cl, CO and an adatom, a finer k-mesh than the energies' moved an energy of adsorption by up to 0.03 eV (1.5%), a wider cell (where the site was the same) by 0.02 eV (1.1%), and more held layers by 0.04 eV (2.2%), where the percentages are of those energies' mean size. The film is taken to be this form of the crystal, though it may grow in another, or be amorphous.", "method": "Plane-wave PAW DFT in our DFT code. rev-vdW-DF2 made the structures and vibrations, from starts that learned potentials proposed, and r²SCAN+rVV10, optB88-vdW and RPBE are single points on those structures. optB88-vdW is close kin to rev-vdW-DF2, so their agreement shows little, and RPBE has no dispersion, so it binds large fragments too weakly. A star marks what is adsorbed. Each fragment is alone in its cell on a clean face, where a film that grows is crowded and rough. Energies are electronic, with no zero-point energy unless they say so. The slab is Ru32Si32, with its lowest 32 atoms held, in a cell of 0.97 nm² by 25 Å, with a dipole correction. Its k-mesh is 2×2 shifted for structures and 3×3 for energies, which are extrapolated from a Gaussian smearing of 0.2 eV. Each energy had a search for lower electronic states. rev-vdW-DF2's also tested for a magnet, and the other methods have spin only where it found one. Wavenumbers are with the slab held still, so by the reduced mass the stretch of a bond to one of its atoms is too low, by up to about half where that atom is much the lighter. Reactants and products are each at their lowest found, and apart, from runs that aren't among those timed here. Atoms count as bonded within 1.22 times the sum of their covalent radii plus 0.1 Å, and hollows of different stacking aren't told apart.", "search": "The learned potential PET-MAD began 18 scans and 40 guesses with the bonds half made, and refined the lowest, which it also tried at 24 other places. Another learned potential climbed from 32 copies of the lowest tops. DFT tried 4 of the lowest paths, and a lower one may exist. Moves between sites and conformers are taken to be faster than the step. One calculator jumped between all these structures, which is the likely cause of any warning on its trajectory's energy.", "known_errors": ["Against 15 barriers of small molecules on Ru, Rh, Ir and NiAl, derived from measurements (three are those of functionals that match molecular beams, one of them RPBE), the mean absolute error was 0.41 eV (46% of the mean size) in rev-vdW-DF2, 0.50 (55%) in r²SCAN+rVV10, 0.35 (39%) in optB88-vdW and 0.16 (18%) in RPBE. On average rev-vdW-DF2 put the 7 from the gas 0.56 eV (77%) too low, the 5 splittings on the surface 0.29 eV (31%) too low and the 3 recombinations 0.28 eV (22%) too high. In rev-vdW-DF2, 29 differences between them of over 0.2 eV (0.87 on average) were 58% off, and 86% had the right sign. So rev-vdW-DF2 missed our pass mark (0.2 eV and 25%, with differences under 50% off and 85% right in sign). RPBE met it. Trends between faces are barely tested. No measured case had a halogen, a precursor or a large ligand, or was on Mo or a silicide.", "A random 162 steps were searched again on PET-MAD alone, about three times as hard and from another seed. In rev-vdW-DF2 its top was over 0.1 eV lower (about 14% of a typical barrier) in 24, and that much higher in 11. Only 10 of the lower ones were converged saddles that lead to the products, and those were at most 0.5 eV lower.", "As a test of the program alone, VASP made r²SCAN+rVV10 single points on the same structures for 1099 steps of smaller fragments without spin. Its barriers differed from our DFT code's by a mean 0.004 eV (0.6% of their mean size), and by at most 0.03."], "outcome": "The top is a saddle that was converged on DFT's forces, with a negative curvature along its mode. DFT relaxations from its two sides gave the structures before and after it. Those could stop at 0.05 eV/Å, so either may be a shelf and no true minimum.", "top_above_the_reactants_eV": {"rev-vdW-DF2": 0.95, "r²SCAN+rVV10": 0.93, "optB88-vdW": 0.92, "RPBE": 1.06, "range": "0.14 eV, 15% of their mean size (0.03 eV without RPBE)"}, "reaction_energy_eV": {"rev-vdW-DF2": 0.14, "r²SCAN+rVV10": 0.04, "optB88-vdW": 0.11, "RPBE": 0.3, "range": "0.26 eV, 176% of their mean size (0.10 eV without RPBE)", "signs": "agree"}, "rates": {"about": "By transition-state theory, at kT/h over the highest in free energy of the top and the two sides, with no tunnelling, diffusion or count of equivalent paths. Where two fragments meet, a constant is per site, and is to be multiplied by both coverages. The adsorbate's atoms vibrate harmonically on a rigid slab, with imaginary modes and those under 50 cm⁻¹ raised to that, which understates the entropy of what is loosely bound.", "°C": [200, 300, 400], "forward": {"rev-vdW-DF2_zero_point_change_to_the_top_eV": -0.06, "rev-vdW-DF2_prefactor_over_the_top_at_300_°C_per_s": "5.7e+12", "log10_rate_constant_per_s": {"rev-vdW-DF2": [3.2, 4.9, 6.1], "r²SCAN+rVV10": [3.5, 5.1, 6.3], "optB88-vdW": [3.5, 5.2, 6.4], "RPBE": [2.1, 4.0, 5.4], "range": [1.4, 1.2, 1.0], "range_without_RPBE": [0.3, 0.3, 0.3]}}, "backward": {"rev-vdW-DF2_zero_point_change_to_the_top_eV": -0.01, "rev-vdW-DF2_prefactor_over_the_top_at_300_°C_per_s": "3.2e+12", "log10_rate_constant_per_s": {"rev-vdW-DF2": [3.9, 5.4, 6.5], "r²SCAN+rVV10": [3.1, 4.8, 5.9], "optB88-vdW": [3.9, 5.4, 6.5], "RPBE": [4.5, 5.9, 6.9], "range": [1.4, 1.1, 1.0], "range_without_RPBE": [0.8, 0.6, 0.6]}}}, "in_rev-vdW-DF2": {"apart": {"CH3NC(CH3)NCH*": "C to 2 Ru; N to 1 Si; N to 1 Ru", "CH3NC(CH3)N*": "N to 1 Ru; N to 2 Ru and 1 Si", "CH*": "C to 2 Ru and 1 Si"}, "along_the_path": {"before": {"eV_against_the_top_on_the_structures_mesh": -0.88, "parting_C1–N3_Å": 1.39, "bonded": "C to 1 Ru and 1 Si; N to 1 Ru and 1 Si; N to 1 Ru"}, "top": {"eV_against_the_top_on_the_structures_mesh": 0.0, "parting_C1–N3_Å": 1.92, "bonded": "C to 2 Ru and 1 Si; N to 1 Ru and 1 Si; N to 1 Ru"}, "after": {"eV_against_the_top_on_the_structures_mesh": -0.88, "parting_C1–N3_Å": 2.91, "bonded": "C to 2 Ru and 1 Si; N to 2 Ru and 1 Si; N to 1 Ru"}}, "at_the_top": {"bonds_to_the_slab_Å": {"C1–Si(s)": [1.84], "C1–Ru(s)": [2.07, 2.33], "N3–Si(s)": [1.85], "N3–Ru(s)": [2.17], "N9–Ru(s)": [2.15]}, "own_bonds_Å": {"N3–C4": 1.38, "C4–C5": 1.5, "C4–N9": 1.31, "N9–C10": 1.46}, "bader_charge_e": -1.73, "bader_charges_e": {"C1": -0.87, "N3": -1.3, "C4": 0.99, "C5": 0.03, "N9": -1.11, "C10": 0.33}, "work_function_eV": {"clean": 5.14, "with_it": 3.84}, "d_band_centre_of_the_bonded_atoms_when_clean_eV": -1.33, "largest_move_of_a_slab_atom_Å": 0.31, "wavenumbers_cm-1": "481i 64 82 107 130 144 230 263 293 357 384 507 534 581 605 639 770 839 945 980 1001 1075 1084 1118 1257 1346 1379 1411 1419 1435 1445 1528 2910 2945 2977 3006 3012 3057 3061", "structure_Å": "C1 0.00 0.00 1.10; H2 0.31 0.17 2.14; N3 -1.32 -1.36 1.44; C4 -1.29 -2.36 2.40; C5 -0.94 -1.97 3.80; H6 -0.42 -1.01 3.81; H7 -0.31 -2.73 4.29; H8 -1.86 -1.85 4.40; N9 -1.65 -3.56 2.04; C10 -1.80 -4.63 3.02; H11 -2.08 -4.24 4.01; H12 -0.87 -5.20 3.10; H13 -2.59 -5.32 2.67; Si(s) -1.01 1.06 -0.01; Ru(s) 0.21 -1.69 -0.06; Ru(s) 1.83 0.76 -0.12; Si(s) -2.54 -1.44 0.05; Ru(s) -1.61 -3.94 -0.08"}}, "run_times": ["a search for a fragment's poses with the learned potential PET-MAD (77 atoms): 634 s on 16 vCPUs (Intel Xeon).", "a search for a step's saddles with the learned potential PET-MAD (77 atoms): 494 s on 16 vCPUs (AMD EPYC).", "rev-vdW-DF2 search for a saddle and its ends in our DFT code, with the learned potential PET-MAD choosing the steps, 2 runs (77 atoms): 426 to 534 s each on 16 vCPUs (AMD EPYC, Intel Xeon).", "rev-vdW-DF2 relaxation of a slab in our DFT code (64 atoms): 22 s on 16 vCPUs (AMD EPYC).", "rev-vdW-DF2 single point on a slab in our DFT code, with a search for lower electronic states, 3 runs (64 to 77 atoms): 13 to 542 s each on 16 vCPUs (AMD EPYC, Intel Xeon).", "r²SCAN+rVV10 single point on a slab in our DFT code, with a search for lower electronic states, 2 runs (64 to 77 atoms): 79 to 319 s each on 16 vCPUs (AMD EPYC, Intel Xeon).", "optB88-vdW single point on a slab in our DFT code, with a search for lower electronic states, 2 runs (64 to 77 atoms): 22 to 47 s each on 16 vCPUs (AMD EPYC, Intel Xeon).", "RPBE single point on a slab in our DFT code, with a search for lower electronic states, 2 runs (64 to 77 atoms): 19 to 34 s each on 16 vCPUs (AMD EPYC).", "searches for saddles and their ends with a learned potential, and not DFT (77 atoms): 16 s on one shared H100.", "rev-vdW-DF2 force constants of an adsorbate by finite differences in our DFT code, 3 runs (77 atoms): 246 to 436 s each on 16 vCPUs (AMD EPYC)."]}